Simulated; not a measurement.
{"material": "amorphous Ge₄₄Si₂₃Te₂₀Se₁₃", "nominal_atomic_percent": {"Ge": 44.0, "Se": 13.0, "Si": 23.0, "Te": 20.0}, "how_its_cells_were_made": "A learned potential (a NEP) cooled 6 melts of about 100 atoms (starting temperature 1200 K) at 0.7 K/ps, under 0.3 GPa, and another, PET-MAD, annealed them. VASP, in r²SCAN+rVV10 without spin, then relaxed each glass's atoms and volume at 0 K. The melts were cooled under a load, which was chosen to bring six trial glasses near their measured densities. So fast a quench leaves more disorder than a real glass has, and the composition may really crystallise or unmix.", "cell": "Number 5 of 6. One cell's values scatter about the glass's.", "atoms_in_the_cell": {"Ge": 44, "Se": 13, "Si": 23, "Te": 20}, "structure": {"method": "A learned potential's quench, last relaxed in r²SCAN+rVV10 by our DFT code.", "cubic_cell_side_angstrom": 13.693, "positions_angstrom": {"Ge": [[6.28, 5.26, 10.92], [0.17, 12.65, 10.79], [6.94, 2.35, 1.29], [3.79, 7.92, 12.48], [3.8, 0.2, 2.87], [6.42, 4.67, 7.01], [10.01, 0.47, 10.45], [10.0, 3.74, 2.67], [6.22, 7.91, 11.8], [4.66, 13.68, 12.46], [9.93, 7.2, 12.21], [10.83, 4.4, 6.97], [11.45, 5.84, 2.48], [6.35, 1.25, 9.06], [1.95, 8.12, 1.97], [9.98, 4.7, 9.25], [6.65, 12.31, 5.87], [12.45, 4.34, 12.09], [13.68, 11.3, 1.2], [3.52, 2.59, 5.94], [6.92, 0.96, 5.08], [2.02, 3.14, 7.9], [3.4, 9.99, 9.88], [4.43, 4.77, 1.34], [8.09, 5.61, 12.63], [5.24, 5.71, 4.96], [5.52, 1.91, 3.23], [12.79, 7.01, 4.39], [10.04, 11.82, 4.52], [3.7, 9.72, 5.29], [11.4, 12.07, 10.61], [7.81, 5.74, 8.92], [8.09, 11.56, 7.91], [12.21, 13.2, 1.94], [3.93, 11.6, 2.07], [9.36, 2.82, 10.62], [13.51, 8.01, 0.75], [6.92, 4.88, 1.05], [6.92, 2.81, 10.86], [1.59, 6.83, 4.05], [11.57, 6.13, 10.59], [0.77, 10.9, 12.56], [4.33, 11.84, 6.48], [5.82, 2.24, 6.86]], "Se": [[0.11, 9.08, 8.69], [8.55, 0.34, 8.39], [10.31, 11.44, 1.94], [0.79, 5.24, 7.35], [9.58, 7.75, 5.91], [12.2, 2.88, 3.36], [12.07, 9.28, 4.08], [13.27, 8.84, 12.18], [1.47, 10.39, 4.74], [7.24, 10.59, 4.23], [6.64, 11.51, 10.28], [2.21, 6.65, 11.15], [1.78, 4.47, 3.53]], "Si": [[4.99, 13.17, 10.07], [3.83, 7.1, 1.0], [4.07, 3.92, 3.75], [9.23, 0.55, 4.52], [5.68, 9.39, 9.92], [6.66, 1.34, 12.76], [5.16, 10.09, 3.43], [0.71, 1.05, 11.8], [2.69, 1.33, 13.11], [11.58, 6.66, 6.56], [2.09, 8.06, 9.34], [12.05, 7.59, 8.74], [5.58, 8.35, 1.92], [11.38, 1.45, 4.95], [3.04, 10.19, 12.26], [11.97, 9.63, 1.82], [3.46, 7.31, 5.56], [2.66, 6.56, 7.63], [4.6, 11.46, 13.47], [1.85, 10.48, 2.47], [3.42, 12.04, 8.7], [8.51, 7.83, 7.95], [10.21, 9.07, 9.03]], "Te": [[3.4, 3.75, 12.8], [6.72, 9.89, 0.09], [9.43, 9.6, 11.37], [2.71, 0.07, 5.3], [8.91, 4.08, 5.22], [12.33, 1.04, 13.19], [10.08, 7.85, 1.17], [1.63, 1.04, 1.69], [4.15, 4.79, 8.68], [9.01, 0.9, 2.01], [1.08, 12.77, 8.31], [6.19, 8.75, 7.5], [7.18, 6.66, 3.2], [9.98, 3.65, 13.06], [12.21, 2.2, 7.19], [13.45, 5.32, 0.7], [12.56, 12.91, 4.88], [8.6, 13.38, 12.54], [11.08, 11.28, 7.99], [0.44, 3.1, 10.3]]}}, "density": {"method": "The volume that VASP's r²SCAN+rVV10 gave after the learned potential's quench.", "known_error": "It was about 4% under the measured density in 32 chalcogenide glasses and films.", "g_per_cm3": 4.8}, "thermal_conductivity": {"method": "Calculated by the harmonic theory of Allen and Feldman, in r²SCAN+rVV10 without spin, by our plane-wave PAW DFT code. That relaxed the cell's atoms again at its volume, to 0.003 eV/Å, and found its force constants by perturbation theory, at 300 eV and Γ. They were interpolated to 4×4×4 wavevectors, with the long-ranged forces of the Born charges. A mode's diffusivity sums its couplings to the others by the heat flux, and we gave that sum's delta function a Gaussian's standard deviation of 0.49 meV, which is four spacings of the lower half of the modes. The modes have Bose–Einstein statistics, and the structure is frozen at every temperature. Anharmonicity, the long free paths of sound waves, any electrons' heat and a film's interfaces are left out.", "known_error": "It usually reads low, and it failed its check on changes. For about 35 chalcogenide glasses and films at room temperature, it gave a median of about 0.75 of the measured value, and 0.6 to 1.15 for eight in ten. Most bulk selenides read about 0.7, as did Ge₂Sb₂Te₅, the best-measured film, while one laboratory's films and two Te-rich glasses mostly read high. It followed the changes among bulk Ge–Ga–Se glasses, but among like tellurides it did worse than assuming none. Other temperatures are unchecked, and many such glasses soften or crystallise below 600 K.", "at_300_k_w_per_m_k": 0.226, "along_x_y_and_z_at_300_k_w_per_m_k": [0.195, 0.239, 0.243], "by_temperature_w_per_m_k": {"100 K": 0.197, "150 K": 0.213, "200 K": 0.22, "250 K": 0.224, "300 K": 0.226, "400 K": 0.228, "500 K": 0.229, "600 K": 0.229}}, "dielectric_response": {"method": "Perturbation theory in r²SCAN+rVV10 by our DFT code, on one shifted k-point, with the ions' part from the harmonic modes at Γ. One soft mode can dominate that part in a cell.", "known_error": "These weren't checked against measurements, and defect levels in a quenched cell's gap can inflate them. In 99 chalcogenide cells the electronic constant was a median 6% above that of a method in VASP, and the static one 9%. In this cell, the program warned that the k-points may be too few for this response.", "electronic_dielectric_constant": 21.2, "static_dielectric_constant": 34.6, "mean_born_charges_e": {"Ge": 0.82, "Se": -1.81, "Si": 0.89, "Te": -1.66}}, "run_times": ["r²SCAN+rVV10 relaxation, perturbation theory with a field and Allen–Feldman sums in our DFT code (100 atoms): 746 s on 16 vCPUs (AMD EPYC)."]}